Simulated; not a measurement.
{"formula": "SrGe2O5", "space_group": "C2/c", "property": "Seebeck coefficient against doping and temperature", "of": {"carriers": "holes"}, "method": {"name": "Boltzmann equation at a constant relaxation time, on HSE06's bands with spin–orbit coupling, as our own script fitted them to its levels and r²SCAN's", "program": "The DFT code and BoltzTraP2 26.3.1"}, "notes": ["BoltzTraP2 interpolated the bands from 246 k-points that symmetry leaves distinct, and misses further points near the edges by about 1 meV.", "Each mass is that of one parabolic band with as many holes and the same conductivity or Seebeck coefficient.", "The values without an axis are for grains of all orientations side by side. In so low a symmetry the axes are the conductivity's principal ones, which are found anew at each doping and temperature.", "While one sign of carrier conducts, the coefficient depends on how the relaxation time changes with energy, and not on its length. The second set of values has scattering in proportion to the density of states, which in doped crystals missed measurements by more, nearly always falling short, and sometimes had the wrong sign.", "Doping only moves the Fermi level in the static crystal's bands, which is crude at 10²¹ per cm³. Phonon drag and polarons are left out, and whether the crystal can be so doped or so heated isn't calculated.", "The remaining notes are on the crystal's structure and ground state.", "The gap in r²SCAN is typically 20 to 30% too narrow, by our tests."], "caution": "Some of these results are doubtful; see the notes after them.", "structure": {"cell": {"a": 6.701, "b": 8.995, "c": 6.923, "beta": 112.67}, "sites": [["Sr", "4e", 0, 0.3352, 0.25], ["Ge", "4a", 0, 0, 0], ["Ge", "4e", 0, 0.6918, 0.25], ["O", "4e", 0, 0.063, 0.25], ["O", "8f", 0.1008, 0.1963, 0.6], ["O", "8f", 0.1957, 0.4279, 0.9248]], "relaxed_in": "r²SCAN", "starting_structure": "a guess, made by putting other elements into another crystal's structure, and relaxing or resizing it with learned potentials"}, "values": {"net_doping_per_cm3": [1e+18, 1e+19, 1e+20, 1e+21], "seebeck_coefficient_microvolt_per_K": {"300 K": [714, 516, 320, 137], "600 K": [781, 582, 384, 187], "900 K": [809, 611, 412, 213]}, "seebeck_coefficient_with_scattering_by_density_of_states_microvolt_per_K": {"300 K": [651, 453, 261, 104], "600 K": [748, 549, 352, 165], "900 K": [788, 590, 392, 196]}, "seebeck_coefficient_by_axis_microvolt_per_K": {"best conducting": {"300 K": [716, 518, 322, 138], "600 K": [780, 582, 383, 186], "900 K": [808, 610, 411, 211]}, "second": {"300 K": [717, 519, 323, 141], "600 K": [788, 589, 391, 196], "900 K": [816, 618, 420, 221]}, "third": {"300 K": [701, 502, 306, 120], "600 K": [760, 562, 363, 165], "900 K": [789, 591, 392, 193]}}, "conductivity_over_relaxation_time_1e18_per_ohm_m_s": {"300 K": [0.0086, 0.086, 0.85, 7.7], "600 K": [0.0068, 0.068, 0.68, 6.3], "900 K": [0.0055, 0.055, 0.55, 5.2]}, "conductivity_over_relaxation_time_by_axis_1e18_per_ohm_m_s": {"best conducting": {"300 K": [0.013, 0.13, 1.3, 12], "600 K": [0.01, 0.1, 1.0, 9.7], "900 K": [0.0085, 0.085, 0.84, 7.9]}, "second": {"300 K": [0.0093, 0.092, 0.91, 8.3], "600 K": [0.0077, 0.077, 0.76, 7.2], "900 K": [0.0065, 0.065, 0.64, 6.1]}, "third": {"300 K": [0.0033, 0.033, 0.33, 2.8], "600 K": [0.0023, 0.023, 0.23, 2.0], "900 K": [0.0017, 0.017, 0.17, 1.5]}}, "fermi_level_below_the_valence_band_top_eV": {"300 K": [-0.15, -0.09, -0.03, 0.05], "600 K": [-0.36, -0.24, -0.12, 0.01], "900 K": [-0.59, -0.41, -0.23, -0.04]}, "conductivity_mass_in_electron_masses": {"300 K": [3.3, 3.3, 3.3, 3.7], "600 K": [4.1, 4.1, 4.2, 4.5], "900 K": [5.1, 5.1, 5.1, 5.5]}, "seebeck_mass_in_electron_masses": {"300 K": [5.5, 5.5, 5.6, 5.4], "600 K": [4.6, 4.6, 4.6, 4.3], "900 K": [3.8, 3.8, 3.8, 3.6]}, "highest_power_factor_over_relaxation_time_1e10_W_per_m_K2_s": {"300 K": 15, "600 K": 22, "900 K": 24}, "doping_at_that_power_factor_per_cm3": {"300 K": 7e+20, "600 K": 1e+21, "900 K": 1e+21}, "seebeck_coefficient_at_that_power_factor_microvolt_per_K": {"300 K": 163, "600 K": 187, "900 K": 213}, "gap_of_these_bands_eV": 4.35}, "ground_state": {"method": "r²SCAN", "program": "dft", "energy_above_hull_meV_per_atom": 11, "magnetic_order": "none"}, "notes_on_the_results": {"notes": ["The bands are r²SCAN's, corrected by a fit to HSE06's own levels at 40 k-points. Near the edges the fit misses a point that is left out of it by about 2 meV, on average.", "The bands have a gap of 4.35 eV, against a gap of 3.22 eV in r²SCAN with spin–orbit coupling.", "Within 0.3 eV of their top, the valence bands have maxima at a point near k = (0.33, 0, −0.18) (2 valleys) and at a point near k = (0.54, 0.01, −0.45) (2 valleys, 0.20 eV lower). Here k is in the reciprocal axes of the conventional cell. Valleys with a barrier of under 15 meV between them count as one.", "The highest power factor is sought among the dopings of 10¹⁷ to 10²¹ per cm³ that give the coefficient the carriers' own sign, and leave the Fermi level within 0.5 eV of the gap. At 600 and 900 K it is still rising at one of those limits."], "on_the_method": {"known_error": "In our only tests with gaps over 1 eV in r²SCAN, on three oxides and TiCoSb, whose gaps reach 2.2 eV, it fell short of all 14 measured coefficients, typically by a third."}}, "run_times": {"this_property": ["r²SCAN+SOC single point with band energies, 6 runs (16 atoms, 48 k-points): from 15 s (bands at 10 k-points) to 38 s (bands at 79 k-points) on 16 vCPUs, summing to 2.6 min.", "Gaussian-process model of a hybrid's correction to the bands, 3 runs: 2 to 3 s each on 4 vCPUs (Intel Xeon), summing to 7 s.", "HSE06+SOC single point with band energies, 2 runs (16 atoms, 3×3×3 k-mesh, light settings): 3.3 min (bands at 18 k-points) and 3.6 min (bands at 12 k-points) on 16 vCPUs.", "BoltzTraP2, band interpolation and Boltzmann transport (16 atoms, 9 bands, 246 irreducible k-points): 5 s on 4 vCPUs (Intel Xeon).", "BoltzTraP2, band interpolation and search for valleys (16 atoms, 9 bands, 246 irreducible k-points): 3 s on 4 vCPUs (Intel Xeon).", "Together these used 2.5 vCPU-hours."]}}